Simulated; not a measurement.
{"material": "amorphous Nb₀.₈Si₀.₂O₁.₇₅N₀.₄₄ on 4H-SiC", "family": "amorphous insulators on GaN and silicon carbide", "design": {"channel": "4H-SiC", "host": "Nb", "guest": "Si", "share": 0.2, "nitrogen": 0.2}, "what": "one periodic stack of amorphous Nb₀.₈Si₀.₂O₁.₇₅N₀.₄₄ and 4H-SiC(0001), with two interfaces", "formula": "Nb24C120H24N16O60Si126", "method": "Quenched from the melt with the learned potential PET-MAD, and partly relaxed in r²SCAN with the channel's inner planes held. The barriers use this stack's line-up, HSE06 edges for the channel, and dielectric-dependent PBE0 edges for the vibrating glass. The channel is two mirrored halves, whose backs are capped with hydrogen and face each other across a gap.", "check_against_measurements": {"summary": "Barriers for holes were compared with 18 photoemission values from three groups, mostly of simple oxides on GaN. A change of insulator within one group's values was 0.63 eV off, against 1.03 eV for predicting no change, but among the metal oxides alone it was hardly better than predicting no change. Barriers for electrons failed the same check (1.6 eV off, no better than no change), and oxynitrides, the interface's own dipole and the other properties are unchecked.", "properties": {"barrier for holes": {"bar": "missed, with an error in a change of 0.63 eV, where 0.5 was allowed and predicting no change gives 1.03", "least_change_taken_as_resolved": "0.65 eV"}}, "failed": {"barrier for electrons": "an error in a change of 1.63 eV, against a bar of 0.50 and 1.60 for predicting no change"}}, "known_limit": "Against 12 measured cases on GaN and SiC, ten of this method's conduction edges were within about 0.8 eV, as often high as low. MgO's was about 3 eV too low, and that of an oxide of Al and Ti 1.5 eV too high. So a change in the barrier for electrons between insulators was no better than predicting none.", "caveats": ["By our own rule, a cell is partly crystallised if its cations' strongest Bragg peak is over half a perfect crystal's. Glassy ones have 0.15 to 0.4 of it, and some lie between.", "The hybrid's gaps of these glasses can miss those of real films by about 2 eV either way. Silica's is 9.9 eV against a measured 8.9 (Afanas'ev and Stesmans, 2000), and MgO's barriers on GaN are 2.3 eV for holes and 0.1 for electrons, against a measured 1.2 and 2.8 (Supardan and colleagues, 2019)."], "quench_ps": 13.8, "partly_crystallised": false, "strongest_bragg_peak_of_the_cations": 0.28, "barriers_ev": {"electrons": -0.287, "holes": 1.176}, "r2scan_gap_at_one_k_point_ev": 1.935, "largest_force_left_ev_angstrom": 0.069, "structure_from_learned_potential": {"lattice_angstrom": [[9.228, 5.328, 0.0], [-9.228, 5.328, 0.0], [0.0, 0.0, 45.243]], "sites_fractional": [["Si", 0.9995, 0.5094, 0.6069], ["Si", 0.1648, 0.8339, 0.6043], ["Si", 0.0004, 0.0052, 0.6065], ["Si", 0.1691, 0.3389, 0.6048], ["Si", 0.3291, 0.6703, 0.603], ["Si", 0.3344, 0.1661, 0.605], ["Si", 0.5005, 0.4967, 0.6074], ["Si", 0.6637, 0.8329, 0.6067], ["Si", 0.4978, 0.996, 0.6065], ["Si", 0.6672, 0.3365, 0.6059], ["Si", 0.8361, 0.67, 0.6076], ["Si", 0.8355, 0.17, 0.6063], ["C", 0.1634, 0.6684, 0.59], ["C", 0.3337, 0.0004, 0.5919], ["C", 0.1682, 0.1695, 0.5921], ["C", 0.336, 0.5028, 0.5925], ["C", 0.5007, 0.834, 0.5908], ["C", 0.4996, 0.3326, 0.5914], ["C", 0.6666, 0.6665, 0.5939], ["C", 0.8318, 0.0007, 0.5926], ["C", 0.6667, 0.1673, 0.5935], ["C", 0.8316, 0.5026, 0.5921], ["C", 0.9987, 0.8378, 0.5922], ["C", 0.0007, 0.339, 0.5925], ["Si", 0.1655, 0.6666, 0.5493], ["Si", 0.3336, 0.0, 0.5501], ["Si", 0.1668, 0.1668, 0.5501], ["Si", 0.3341, 0.5002, 0.5502], ["Si", 0.5006, 0.8338, 0.5497], ["Si", 0.5, 0.3334, 0.55], ["Si", 0.6667, 0.6664, 0.551], ["Si", 0.8327, 0.9997, 0.5505], ["Si", 0.6668, 0.1667, 0.5508], ["Si", 0.833, 0.5006, 0.5504], ["Si", 0.9992, 0.8341, 0.5504], ["Si", 0.9999, 0.3347, 0.5505], ["C", 0.1667, 0.5, 0.5363], ["C", 0.3333, 0.8333, 0.5363], ["C", 0.1667, 1.0, 0.5363], ["C", 0.3333, 0.3333, 0.5363], ["C", 0.5, 0.6667, 0.5363], ["C", 0.5, 0.1667, 0.5363], ["C", 0.6667, 0.5, 0.5363], ["C", 0.8333, 0.8333, 0.5363], ["C", 0.6667, 1.0, 0.5363], ["C", 0.8333, 0.3333, 0.5363], ["C", 0.0, 0.6667, 0.5363], ["C", 0.0, 0.1667, 0.5363], ["Si", 0.1667, 0.5, 0.4944], ["Si", 0.3333, 0.8333, 0.4944], ["Si", 0.1667, 1.0, 0.4944], ["Si", 0.3333, 0.3333, 0.4944], ["Si", 0.5, 0.6667, 0.4944], ["Si", 0.5, 0.1667, 0.4944], ["Si", 0.6667, 0.5, 0.4944], ["Si", 0.8333, 0.8333, 0.4944], ["Si", 0.6667, 1.0, 0.4944], ["Si", 0.8333, 0.3333, 0.4944], ["Si", 0.0, 0.6667, 0.4944], ["Si", 0.0, 0.1667, 0.4944], ["C", 0.1667, 0.6667, 0.4805], ["C", 0.3333, 0.0, 0.4805], ["C", 0.1667, 0.1667, 0.4805], ["C", 0.3333, 0.5, 0.4805], ["C", 0.5, 0.8333, 0.4805], ["C", 0.5, 0.3333, 0.4805], ["C", 0.6667, 0.6667, 0.4805], ["C", 0.8333, 0.0, 0.4805], ["C", 0.6667, 0.1667, 0.4805], ["C", 0.8333, 0.5, 0.4805], ["C", 0.0, 0.8333, 0.4805], ["C", 0.0, 0.3333, 0.4805], ["Si", 0.1667, 0.6667, 0.4387], ["Si", 0.3333, 0.0, 0.4387], ["Si", 0.1667, 0.1667, 0.4387], ["Si", 0.3333, 0.5, 0.4387], ["Si", 0.5, 0.8333, 0.4387], ["Si", 0.5, 0.3333, 0.4387], ["Si", 0.6667, 0.6667, 0.4387], ["Si", 0.8333, 0.0, 0.4387], ["Si", 0.6667, 0.1667, 0.4387], ["Si", 0.8333, 0.5, 0.4387], ["Si", 0.0, 0.8333, 0.4387], ["Si", 0.0, 0.3333, 0.4387], ["C", 1.0, 0.5, 0.425], ["C", 0.1667, 0.8333, 0.425], ["C", 0.0, 0.0, 0.425], ["C", 0.1667, 0.3333, 0.425], ["C", 0.3333, 0.6667, 0.425], ["C", 0.3333, 0.1667, 0.425], ["C", 0.5, 0.5, 0.425], ["C", 0.6667, 0.8333, 0.425], ["C", 0.5, 1.0, 0.425], ["C", 0.6667, 0.3333, 0.425], ["C", 0.8333, 0.6667, 0.425], ["C", 0.8333, 0.1667, 0.425], ["Si", 1.0, 0.5, 0.3831], ["Si", 0.1667, 0.8333, 0.3831], ["Si", 0.0, 0.0, 0.3831], ["Si", 0.1667, 0.3333, 0.3831], ["Si", 0.3333, 0.6667, 0.3831], ["Si", 0.3333, 0.1667, 0.3831], ["Si", 0.5, 0.5, 0.3831], ["Si", 0.6667, 0.8333, 0.3831], ["Si", 0.5, 1.0, 0.3831], ["Si", 0.6667, 0.3333, 0.3831], ["Si", 0.8333, 0.6667, 0.3831], ["Si", 0.8333, 0.1667, 0.3831], ["C", 0.1667, 0.6667, 0.3692], ["C", 0.3333, 0.0, 0.3692], ["C", 0.1667, 0.1667, 0.3692], ["C", 0.3333, 0.5, 0.3692], ["C", 0.5, 0.8333, 0.3692], ["C", 0.5, 0.3333, 0.3692], ["C", 0.6667, 0.6667, 0.3692], ["C", 0.8333, 0.0, 0.3692], ["C", 0.6667, 0.1667, 0.3692], ["C", 0.8333, 0.5, 0.3692], ["C", 0.0, 0.8333, 0.3692], ["C", 0.0, 0.3333, 0.3692], ["H", 0.1667, 0.6667, 0.3455], ["H", 0.3333, 0.0, 0.3455], ["H", 0.1667, 0.1667, 0.3455], ["H", 0.3333, 0.5, 0.3455], ["H", 0.5, 0.8333, 0.3455], ["H", 0.5, 0.3333, 0.3455], ["H", 0.6667, 0.6667, 0.3455], ["H", 0.8333, 0.0, 0.3455], ["H", 0.6667, 0.1667, 0.3455], ["H", 0.8333, 0.5, 0.3455], ["H", 0.0, 0.8333, 0.3455], ["H", 0.0, 0.3333, 0.3455], ["Si", 0.0003, 0.5098, 0.9978], ["Si", 0.1631, 0.8366, 0.0005], ["Si", 0.0039, 0.0061, 0.0005], ["Si", 0.1682, 0.3353, 0.0009], ["Si", 0.3326, 0.6665, 0.0015], ["Si", 0.333, 0.1701, 0.0016], ["Si", 0.5028, 0.5046, 0.9995], ["Si", 0.6648, 0.8356, 0.9989], ["Si", 0.4929, 0.9968, 0.9989], ["Si", 0.6669, 0.3356, 0.001], ["Si", 0.8311, 0.6688, 0.0016], ["Si", 0.8352, 0.1754, 0.999], ["C", 0.167, 0.6705, 0.0135], ["C", 0.3318, 0.0022, 0.0138], ["C", 0.1672, 0.1699, 0.0158], ["C", 0.3347, 0.5008, 0.0142], ["C", 0.4993, 0.8353, 0.0138], ["C", 0.5008, 0.3369, 0.014], ["C", 0.6657, 0.6708, 0.0143], ["C", 0.8334, 0.0047, 0.0119], ["C", 0.6636, 0.1656, 0.0127], ["C", 0.8335, 0.5016, 0.0144], ["C", 0.9979, 0.8368, 0.0146], ["C", 0.002, 0.3411, 0.0126], ["Si", 0.1663, 0.6669, 0.0555], ["Si", 0.3331, 0.0001, 0.0557], ["Si", 0.1667, 0.1671, 0.0564], ["Si", 0.3338, 0.4998, 0.0558], ["Si", 0.5, 0.8339, 0.0556], ["Si", 0.5002, 0.3344, 0.0558], ["Si", 0.6661, 0.6674, 0.0557], ["Si", 0.8332, 0.0007, 0.0549], ["Si", 0.6659, 0.166, 0.0552], ["Si", 0.8337, 0.5001, 0.0558], ["Si", 0.9997, 0.8342, 0.0559], ["Si", 0.0003, 0.3351, 0.0551], ["C", 0.1667, 0.5, 0.0694], ["C", 0.3333, 0.8333, 0.0694], ["C", 0.1667, 1.0, 0.0694], ["C", 0.3333, 0.3333, 0.0694], ["C", 0.5, 0.6667, 0.0694], ["C", 0.5, 0.1667, 0.0694], ["C", 0.6667, 0.5, 0.0694], ["C", 0.8333, 0.8333, 0.0694], ["C", 0.6667, 1.0, 0.0694], ["C", 0.8333, 0.3333, 0.0694], ["C", 0.0, 0.6667, 0.0694], ["C", 0.0, 0.1667, 0.0694], ["Si", 0.1667, 0.5, 0.1113], ["Si", 0.3333, 0.8333, 0.1113], ["Si", 0.1667, 1.0, 0.1113], ["Si", 0.3333, 0.3333, 0.1113], ["Si", 0.5, 0.6667, 0.1113], ["Si", 0.5, 0.1667, 0.1113], ["Si", 0.6667, 0.5, 0.1113], ["Si", 0.8333, 0.8333, 0.1113], ["Si", 0.6667, 1.0, 0.1113], ["Si", 0.8333, 0.3333, 0.1113], ["Si", 0.0, 0.6667, 0.1113], ["Si", 0.0, 0.1667, 0.1113], ["C", 0.1667, 0.6667, 0.1252], ["C", 0.3333, 0.0, 0.1252], ["C", 0.1667, 0.1667, 0.1252], ["C", 0.3333, 0.5, 0.1252], ["C", 0.5, 0.8333, 0.1252], ["C", 0.5, 0.3333, 0.1252], ["C", 0.6667, 0.6667, 0.1252], ["C", 0.8333, 0.0, 0.1252], ["C", 0.6667, 0.1667, 0.1252], ["C", 0.8333, 0.5, 0.1252], ["C", 0.0, 0.8333, 0.1252], ["C", 0.0, 0.3333, 0.1252], ["Si", 0.1667, 0.6667, 0.167], ["Si", 0.3333, 0.0, 0.167], ["Si", 0.1667, 0.1667, 0.167], ["Si", 0.3333, 0.5, 0.167], ["Si", 0.5, 0.8333, 0.167], ["Si", 0.5, 0.3333, 0.167], ["Si", 0.6667, 0.6667, 0.167], ["Si", 0.8333, 0.0, 0.167], ["Si", 0.6667, 0.1667, 0.167], ["Si", 0.8333, 0.5, 0.167], ["Si", 0.0, 0.8333, 0.167], ["Si", 0.0, 0.3333, 0.167], ["C", 1.0, 0.5, 0.1808], ["C", 0.1667, 0.8333, 0.1808], ["C", 0.0, 0.0, 0.1808], ["C", 0.1667, 0.3333, 0.1808], ["C", 0.3333, 0.6667, 0.1808], ["C", 0.3333, 0.1667, 0.1808], ["C", 0.5, 0.5, 0.1808], ["C", 0.6667, 0.8333, 0.1808], ["C", 0.5, 1.0, 0.1808], ["C", 0.6667, 0.3333, 0.1808], ["C", 0.8333, 0.6667, 0.1808], ["C", 0.8333, 0.1667, 0.1808], ["Si", 1.0, 0.5, 0.2226], ["Si", 0.1667, 0.8333, 0.2226], ["Si", 0.0, 0.0, 0.2226], ["Si", 0.1667, 0.3333, 0.2226], ["Si", 0.3333, 0.6667, 0.2226], ["Si", 0.3333, 0.1667, 0.2226], ["Si", 0.5, 0.5, 0.2226], ["Si", 0.6667, 0.8333, 0.2226], ["Si", 0.5, 1.0, 0.2226], ["Si", 0.6667, 0.3333, 0.2226], ["Si", 0.8333, 0.6667, 0.2226], ["Si", 0.8333, 0.1667, 0.2226], ["C", 0.1667, 0.6667, 0.2365], ["C", 0.3333, 0.0, 0.2365], ["C", 0.1667, 0.1667, 0.2365], ["C", 0.3333, 0.5, 0.2365], ["C", 0.5, 0.8333, 0.2365], ["C", 0.5, 0.3333, 0.2365], ["C", 0.6667, 0.6667, 0.2365], ["C", 0.8333, 0.0, 0.2365], ["C", 0.6667, 0.1667, 0.2365], ["C", 0.8333, 0.5, 0.2365], ["C", 0.0, 0.8333, 0.2365], ["C", 0.0, 0.3333, 0.2365], ["H", 0.1667, 0.6667, 0.2602], ["H", 0.3333, 0.0, 0.2602], ["H", 0.1667, 0.1667, 0.2602], ["H", 0.3333, 0.5, 0.2602], ["H", 0.5, 0.8333, 0.2602], ["H", 0.5, 0.3333, 0.2602], ["H", 0.6667, 0.6667, 0.2602], ["H", 0.8333, 0.0, 0.2602], ["H", 0.6667, 0.1667, 0.2602], ["H", 0.8333, 0.5, 0.2602], ["H", 0.0, 0.8333, 0.2602], ["H", 0.0, 0.3333, 0.2602], ["O", 0.0341, 0.0342, 0.9646], ["O", 0.1221, 0.7732, 0.9052], ["Nb", 0.1929, 0.6292, 0.822], ["O", 0.3453, 0.1664, 0.6425], ["N", 0.8346, 0.6988, 0.7683], ["O", 0.6488, 0.7629, 0.8974], ["O", 0.4645, 0.9763, 0.9631], ["O", 0.255, 0.6128, 0.8604], ["Si", 0.4689, 0.9607, 0.9273], ["O", 0.0466, 0.2318, 0.6893], ["O", 0.1759, 0.8791, 0.6918], ["N", 0.2132, 0.4404, 0.7317], ["N", 0.3819, 0.5374, 0.9057], ["Si", 0.0082, 0.1827, 0.6557], ["O", 0.892, 0.0691, 0.9151], ["O", 0.5767, 0.3322, 0.7493], ["O", 0.4877, 0.9712, 0.6421], ["O", 0.4328, 0.8026, 0.9161], ["N", 0.0615, 0.6233, 0.7547], ["O", 0.8219, 0.5555, 0.9166], ["O", 0.3396, 0.6513, 0.9654], ["O", 0.387, 0.6068, 0.6831], ["O", 0.6624, 0.3378, 0.9646], ["Si", 0.2812, 0.0649, 0.7716], ["Nb", 0.7936, 0.7628, 0.7326], ["N", 0.3832, 0.3474, 0.6999], ["O", 0.2666, 0.2027, 0.7605], ["N", 0.4651, 0.889, 0.6991], ["O", 0.0486, 0.3525, 0.905], ["N", 0.5095, 0.63, 0.8387], ["Nb", 0.9951, 0.6962, 0.937], ["O", 0.3344, 0.1207, 0.8583], ["O", 0.8116, 0.948, 0.7452], ["Nb", 0.4645, 0.7124, 0.8715], ["O", 0.4006, 0.4619, 0.7784], ["O", 0.8103, 0.3743, 0.7217], ["O", 0.3817, 0.0183, 0.906], ["O", 0.0071, 0.0379, 0.6428], ["N", 0.6006, 0.6072, 0.7281], ["Nb", 0.6912, 0.0602, 0.8346], ["O", 0.1525, 0.8287, 0.64], ["O", 0.7914, 0.3209, 0.8941], ["O", 0.322, 0.7836, 0.7979], ["O", 0.9997, 0.538, 0.9619], ["Si", 0.451, 0.1854, 0.8311], ["Nb", 0.0079, 0.7233, 0.7814], ["O", 0.4688, 0.7721, 0.7498], ["Nb", 0.3834, 0.4551, 0.8223], ["O", 0.1589, 0.3284, 0.6418], ["O", 0.1981, 0.1955, 0.9162], ["O", 0.3204, 0.1739, 0.9653], ["O", 0.1741, 0.3173, 0.9646], ["O", 0.6558, 0.3376, 0.6423], ["Nb", 0.3654, 0.9855, 0.7045], ["O", 0.3162, 0.682, 0.6385], ["N", 0.1906, 0.4583, 0.805], ["N", 0.5332, 0.1982, 0.6982], ["O", 0.4839, 0.3498, 0.8257], ["Nb", 0.6455, 0.462, 0.9371], ["O", 0.2488, 0.3406, 0.8543], ["O", 0.1278, 0.9291, 0.7828], ["O", 0.825, 0.6594, 0.966], ["O", 0.2051, 0.8247, 0.8467], ["O", 0.5124, 0.8873, 0.8556], ["Nb", 0.0165, 0.475, 0.7292], ["O", 0.0715, 0.5841, 0.6938], ["Nb", 0.4694, 0.4265, 0.7407], ["O", 0.8015, 0.0182, 0.8593], ["O", 0.6339, 0.9557, 0.7966], ["Nb", 0.1544, 0.3236, 0.7712], ["Nb", 0.4926, 0.3032, 0.6665], ["O", 0.8441, 0.2054, 0.9631], ["Nb", 0.4742, 0.7962, 0.6643], ["N", 0.517, 0.5211, 0.9608], ["Nb", 0.8456, 0.2166, 0.9214], ["Nb", 0.8415, 0.1092, 0.7716], ["Nb", 0.5832, 0.2059, 0.8897], ["Nb", 0.1963, 0.9292, 0.8751], ["O", 0.8582, 0.6825, 0.6436], ["N", 0.5943, 0.1754, 0.8463], ["O", 0.4952, 0.4683, 0.6432], ["Si", 0.1796, 0.1754, 0.9516], ["O", 0.6534, 0.1218, 0.7503], ["O", 0.0001, 0.5401, 0.6419], ["O", 0.1404, 0.8298, 0.9649], ["O", 0.0179, 0.1324, 0.7869], ["O", 0.9, 0.7377, 0.7019], ["Nb", 0.8548, 0.9056, 0.8936], ["Nb", 0.0184, 0.7036, 0.6692], ["O", 0.0175, 0.9279, 0.8693], ["O", 0.8625, 0.1765, 0.6426], ["Nb", 0.4693, 0.9093, 0.7686], ["O", 0.6449, 0.8245, 0.9627], ["N", 0.6375, 0.088, 0.9167], ["Si", 0.646, 0.249, 0.7299], ["N", 0.5376, 0.342, 0.9065], ["N", 0.3509, 0.989, 0.7475], ["O", 0.6467, 0.8284, 0.6435], ["O", 0.3944, 0.1013, 0.7998], ["Nb", 0.4842, 0.6658, 0.9396], ["O", 0.0087, 0.6099, 0.8157], ["Nb", 0.2204, 0.3623, 0.8943], ["O", 0.9194, 0.8308, 0.9217], ["O", 0.8311, 0.199, 0.8099], ["N", 0.9684, 0.2953, 0.7555], ["Nb", 0.2504, 0.4133, 0.6922]]}, "structure_after_r2scan": {"lattice_angstrom": [[9.228, 5.328, 0.0], [-9.228, 5.328, 0.0], [0.0, 0.0, 45.243]], "sites_fractional": [["Si", 1.0, 0.5044, 0.606], ["Si", 0.1649, 0.8308, 0.6041], ["Si", 0.0011, 0.003, 0.6062], ["Si", 0.1698, 0.3362, 0.6046], ["Si", 0.3295, 0.6668, 0.6031], ["Si", 0.3349, 0.1628, 0.6046], ["Si", 0.501, 0.4924, 0.6076], ["Si", 0.6651, 0.8299, 0.6061], ["Si", 0.4982, 0.9923, 0.6065], ["Si", 0.6683, 0.3334, 0.6055], ["Si", 0.8377, 0.6672, 0.6075], ["Si", 0.8363, 0.1674, 0.6062], ["C", 0.1643, 0.6658, 0.59], ["C", 0.3339, 0.9971, 0.5919], ["C", 0.1691, 0.1673, 0.5919], ["C", 0.3368, 0.5003, 0.5926], ["C", 0.5009, 0.8307, 0.5907], ["C", 0.5003, 0.3297, 0.5912], ["C", 0.6676, 0.6633, 0.594], ["C", 0.8324, 0.9985, 0.5925], ["C", 0.6672, 0.1643, 0.5935], ["C", 0.8326, 0.5, 0.5918], ["C", 0.9995, 0.836, 0.5922], ["C", 0.0014, 0.3358, 0.5922], ["Si", 0.1657, 0.6663, 0.5493], ["Si", 0.3337, 0.9994, 0.5501], ["Si", 0.1671, 0.1665, 0.5501], ["Si", 0.3344, 0.4998, 0.5503], ["Si", 0.5005, 0.8332, 0.5497], ["Si", 0.5001, 0.3329, 0.55], ["Si", 0.6668, 0.6656, 0.5511], ["Si", 0.8328, 0.9993, 0.5505], ["Si", 0.6668, 0.1659, 0.5508], ["Si", 0.8331, 0.5002, 0.5503], ["Si", 0.9993, 0.8338, 0.5504], ["Si", 0.0, 0.3342, 0.5503], ["C", 0.1667, 0.5, 0.5363], ["C", 0.3333, 0.8333, 0.5363], ["C", 0.1667, 1.0, 0.5363], ["C", 0.3333, 0.3333, 0.5363], ["C", 0.5, 0.6667, 0.5363], ["C", 0.5, 0.1667, 0.5363], ["C", 0.6667, 0.5, 0.5363], ["C", 0.8333, 0.8333, 0.5363], ["C", 0.6667, 1.0, 0.5363], ["C", 0.8333, 0.3333, 0.5363], ["C", 0.0, 0.6667, 0.5363], ["C", 0.0, 0.1667, 0.5363], ["Si", 0.1667, 0.5, 0.4944], ["Si", 0.3333, 0.8333, 0.4944], ["Si", 0.1667, 1.0, 0.4944], ["Si", 0.3333, 0.3333, 0.4944], ["Si", 0.5, 0.6667, 0.4944], ["Si", 0.5, 0.1667, 0.4944], ["Si", 0.6667, 0.5, 0.4944], ["Si", 0.8333, 0.8333, 0.4944], ["Si", 0.6667, 1.0, 0.4944], ["Si", 0.8333, 0.3333, 0.4944], ["Si", 0.0, 0.6667, 0.4944], ["Si", 0.0, 0.1667, 0.4944], ["C", 0.1667, 0.6667, 0.4805], ["C", 0.3333, 0.0, 0.4805], ["C", 0.1667, 0.1667, 0.4805], ["C", 0.3333, 0.5, 0.4805], ["C", 0.5, 0.8333, 0.4805], ["C", 0.5, 0.3333, 0.4805], ["C", 0.6667, 0.6667, 0.4805], ["C", 0.8333, 0.0, 0.4805], ["C", 0.6667, 0.1667, 0.4805], ["C", 0.8333, 0.5, 0.4805], ["C", 0.0, 0.8333, 0.4805], ["C", 0.0, 0.3333, 0.4805], ["Si", 0.1667, 0.6667, 0.4387], ["Si", 0.3333, 0.0, 0.4387], ["Si", 0.1667, 0.1667, 0.4387], ["Si", 0.3333, 0.5, 0.4387], ["Si", 0.5, 0.8333, 0.4387], ["Si", 0.5, 0.3333, 0.4387], ["Si", 0.6667, 0.6667, 0.4387], ["Si", 0.8333, 0.0, 0.4387], ["Si", 0.6667, 0.1667, 0.4387], ["Si", 0.8333, 0.5, 0.4387], ["Si", 0.0, 0.8333, 0.4387], ["Si", 0.0, 0.3333, 0.4387], ["C", 1.0, 0.5, 0.425], ["C", 0.1667, 0.8333, 0.425], ["C", 0.0, 0.0, 0.425], ["C", 0.1667, 0.3333, 0.425], ["C", 0.3333, 0.6667, 0.425], ["C", 0.3333, 0.1667, 0.425], ["C", 0.5, 0.5, 0.425], ["C", 0.6667, 0.8333, 0.425], ["C", 0.5, 1.0, 0.425], ["C", 0.6667, 0.3333, 0.425], ["C", 0.8333, 0.6667, 0.425], ["C", 0.8333, 0.1667, 0.425], ["Si", 1.0, 0.5, 0.3831], ["Si", 0.1667, 0.8333, 0.3831], ["Si", 0.0, 0.0, 0.3831], ["Si", 0.1667, 0.3333, 0.3831], ["Si", 0.3333, 0.6667, 0.3831], ["Si", 0.3333, 0.1667, 0.3831], ["Si", 0.5, 0.5, 0.3831], ["Si", 0.6667, 0.8333, 0.3831], ["Si", 0.5, 1.0, 0.3831], ["Si", 0.6667, 0.3333, 0.3831], ["Si", 0.8333, 0.6667, 0.3831], ["Si", 0.8333, 0.1667, 0.3831], ["C", 0.1667, 0.6667, 0.3692], ["C", 0.3333, 0.0, 0.3692], ["C", 0.1667, 0.1667, 0.3692], ["C", 0.3333, 0.5, 0.3692], ["C", 0.5, 0.8333, 0.3692], ["C", 0.5, 0.3333, 0.3692], ["C", 0.6667, 0.6667, 0.3692], ["C", 0.8333, 0.0, 0.3692], ["C", 0.6667, 0.1667, 0.3692], ["C", 0.8333, 0.5, 0.3692], ["C", 0.0, 0.8333, 0.3692], ["C", 0.0, 0.3333, 0.3692], ["H", 0.1667, 0.6667, 0.3455], ["H", 0.3333, 0.0, 0.3455], ["H", 0.1667, 0.1667, 0.3455], ["H", 0.3333, 0.5, 0.3455], ["H", 0.5, 0.8333, 0.3455], ["H", 0.5, 0.3333, 0.3455], ["H", 0.6667, 0.6667, 0.3455], ["H", 0.8333, 0.0, 0.3455], ["H", 0.6667, 0.1667, 0.3455], ["H", 0.8333, 0.5, 0.3455], ["H", 0.0, 0.8333, 0.3455], ["H", 0.0, 0.3333, 0.3455], ["Si", 0.9991, 0.5061, 0.9982], ["Si", 0.1626, 0.8344, 0.0004], ["Si", 0.0039, 0.0047, 0.9999], ["Si", 0.1681, 0.3335, 0.001], ["Si", 0.3297, 0.6636, 0.0022], ["Si", 0.3327, 0.1677, 0.0013], ["Si", 0.503, 0.5013, 0.9999], ["Si", 0.6631, 0.8312, 0.9989], ["Si", 0.4939, 0.9947, 0.9987], ["Si", 0.6665, 0.3334, 0.0009], ["Si", 0.8314, 0.6674, 0.0012], ["Si", 0.8353, 0.1725, 0.9985], ["C", 0.1653, 0.6683, 0.0138], ["C", 0.3322, 0.0001, 0.0134], ["C", 0.167, 0.1681, 0.0156], ["C", 0.3343, 0.499, 0.0144], ["C", 0.4981, 0.8326, 0.0138], ["C", 0.5003, 0.3338, 0.014], ["C", 0.6661, 0.6686, 0.0143], ["C", 0.8325, 0.0018, 0.0114], ["C", 0.6642, 0.1637, 0.0124], ["C", 0.8328, 0.5, 0.0143], ["C", 0.998, 0.8358, 0.0142], ["C", 0.0015, 0.3383, 0.0125], ["Si", 0.1659, 0.6666, 0.0556], ["Si", 0.3331, 0.9997, 0.0555], ["Si", 0.1666, 0.1667, 0.0563], ["Si", 0.3338, 0.4993, 0.0559], ["Si", 0.4999, 0.8334, 0.0555], ["Si", 0.5, 0.3338, 0.0558], ["Si", 0.6664, 0.667, 0.0557], ["Si", 0.833, 0.0001, 0.0547], ["Si", 0.666, 0.1656, 0.055], ["Si", 0.8335, 0.4998, 0.0557], ["Si", 0.9996, 0.8341, 0.0557], ["Si", 0.0002, 0.3346, 0.055], ["C", 0.1667, 0.5, 0.0694], ["C", 0.3333, 0.8333, 0.0694], ["C", 0.1667, 1.0, 0.0694], ["C", 0.3333, 0.3333, 0.0694], ["C", 0.5, 0.6667, 0.0694], ["C", 0.5, 0.1667, 0.0694], ["C", 0.6667, 0.5, 0.0694], ["C", 0.8333, 0.8333, 0.0694], ["C", 0.6667, 1.0, 0.0694], ["C", 0.8333, 0.3333, 0.0694], ["C", 0.0, 0.6667, 0.0694], ["C", 0.0, 0.1667, 0.0694], ["Si", 0.1667, 0.5, 0.1113], ["Si", 0.3333, 0.8333, 0.1113], ["Si", 0.1667, 1.0, 0.1113], ["Si", 0.3333, 0.3333, 0.1113], ["Si", 0.5, 0.6667, 0.1113], ["Si", 0.5, 0.1667, 0.1113], ["Si", 0.6667, 0.5, 0.1113], ["Si", 0.8333, 0.8333, 0.1113], ["Si", 0.6667, 1.0, 0.1113], ["Si", 0.8333, 0.3333, 0.1113], ["Si", 0.0, 0.6667, 0.1113], ["Si", 0.0, 0.1667, 0.1113], ["C", 0.1667, 0.6667, 0.1252], ["C", 0.3333, 0.0, 0.1252], ["C", 0.1667, 0.1667, 0.1252], ["C", 0.3333, 0.5, 0.1252], ["C", 0.5, 0.8333, 0.1252], ["C", 0.5, 0.3333, 0.1252], ["C", 0.6667, 0.6667, 0.1252], ["C", 0.8333, 0.0, 0.1252], ["C", 0.6667, 0.1667, 0.1252], ["C", 0.8333, 0.5, 0.1252], ["C", 0.0, 0.8333, 0.1252], ["C", 0.0, 0.3333, 0.1252], ["Si", 0.1667, 0.6667, 0.167], ["Si", 0.3333, 0.0, 0.167], ["Si", 0.1667, 0.1667, 0.167], ["Si", 0.3333, 0.5, 0.167], ["Si", 0.5, 0.8333, 0.167], ["Si", 0.5, 0.3333, 0.167], ["Si", 0.6667, 0.6667, 0.167], ["Si", 0.8333, 0.0, 0.167], ["Si", 0.6667, 0.1667, 0.167], ["Si", 0.8333, 0.5, 0.167], ["Si", 0.0, 0.8333, 0.167], ["Si", 0.0, 0.3333, 0.167], ["C", 1.0, 0.5, 0.1808], ["C", 0.1667, 0.8333, 0.1808], ["C", 0.0, 0.0, 0.1808], ["C", 0.1667, 0.3333, 0.1808], ["C", 0.3333, 0.6667, 0.1808], ["C", 0.3333, 0.1667, 0.1808], ["C", 0.5, 0.5, 0.1808], ["C", 0.6667, 0.8333, 0.1808], ["C", 0.5, 1.0, 0.1808], ["C", 0.6667, 0.3333, 0.1808], ["C", 0.8333, 0.6667, 0.1808], ["C", 0.8333, 0.1667, 0.1808], ["Si", 1.0, 0.5, 0.2226], ["Si", 0.1667, 0.8333, 0.2226], ["Si", 0.0, 0.0, 0.2226], ["Si", 0.1667, 0.3333, 0.2226], ["Si", 0.3333, 0.6667, 0.2226], ["Si", 0.3333, 0.1667, 0.2226], ["Si", 0.5, 0.5, 0.2226], ["Si", 0.6667, 0.8333, 0.2226], ["Si", 0.5, 1.0, 0.2226], ["Si", 0.6667, 0.3333, 0.2226], ["Si", 0.8333, 0.6667, 0.2226], ["Si", 0.8333, 0.1667, 0.2226], ["C", 0.1667, 0.6667, 0.2365], ["C", 0.3333, 0.0, 0.2365], ["C", 0.1667, 0.1667, 0.2365], ["C", 0.3333, 0.5, 0.2365], ["C", 0.5, 0.8333, 0.2365], ["C", 0.5, 0.3333, 0.2365], ["C", 0.6667, 0.6667, 0.2365], ["C", 0.8333, 0.0, 0.2365], ["C", 0.6667, 0.1667, 0.2365], ["C", 0.8333, 0.5, 0.2365], ["C", 0.0, 0.8333, 0.2365], ["C", 0.0, 0.3333, 0.2365], ["H", 0.1667, 0.6667, 0.2602], ["H", 0.3333, 0.0, 0.2602], ["H", 0.1667, 0.1667, 0.2602], ["H", 0.3333, 0.5, 0.2602], ["H", 0.5, 0.8333, 0.2602], ["H", 0.5, 0.3333, 0.2602], ["H", 0.6667, 0.6667, 0.2602], ["H", 0.8333, 0.0, 0.2602], ["H", 0.6667, 0.1667, 0.2602], ["H", 0.8333, 0.5, 0.2602], ["H", 0.0, 0.8333, 0.2602], ["H", 0.0, 0.3333, 0.2602], ["O", 0.0356, 0.0347, 0.964], ["O", 0.1259, 0.7583, 0.9059], ["Nb", 0.2007, 0.6016, 0.8228], ["O", 0.3467, 0.1581, 0.6419], ["N", 0.8422, 0.6685, 0.7688], ["O", 0.6808, 0.7594, 0.8889], ["O", 0.4704, 0.9715, 0.9627], ["O", 0.2698, 0.5848, 0.8609], ["Si", 0.4845, 0.9545, 0.9274], ["O", 0.0511, 0.2264, 0.6893], ["O", 0.1806, 0.8576, 0.6918], ["N", 0.2266, 0.4234, 0.7315], ["N", 0.4051, 0.5364, 0.9053], ["Si", 0.0099, 0.1799, 0.6557], ["O", 0.9038, 0.0722, 0.912], ["O", 0.579, 0.3093, 0.7487], ["O", 0.4886, 0.9635, 0.642], ["O", 0.4584, 0.7997, 0.9158], ["N", 0.0689, 0.6024, 0.7543], ["O", 0.8204, 0.5516, 0.9163], ["O", 0.3244, 0.6416, 0.9658], ["O", 0.3977, 0.5993, 0.6827], ["O", 0.6636, 0.3343, 0.9644], ["Si", 0.2836, 0.0389, 0.7715], ["Nb", 0.8015, 0.736, 0.7336], ["N", 0.3892, 0.3331, 0.6993], ["O", 0.266, 0.1748, 0.7602], ["N", 0.4728, 0.8781, 0.6988], ["O", 0.0605, 0.3577, 0.9042], ["N", 0.521, 0.6131, 0.8353], ["Nb", 0.995, 0.6877, 0.9375], ["O", 0.3523, 0.1048, 0.8587], ["O", 0.8163, 0.9211, 0.7444], ["Nb", 0.4919, 0.698, 0.8693], ["O", 0.3993, 0.4312, 0.7783], ["O", 0.8158, 0.3586, 0.7206], ["O", 0.3912, 0.0027, 0.9058], ["O", 0.008, 0.0351, 0.6426], ["N", 0.6078, 0.5853, 0.7287], ["Nb", 0.6987, 0.045, 0.8327], ["O", 0.1521, 0.8205, 0.6399], ["O", 0.7977, 0.3159, 0.893], ["O", 0.32, 0.7547, 0.7974], ["O", 0.9983, 0.5315, 0.962], ["Si", 0.4613, 0.1655, 0.8302], ["Nb", 0.0163, 0.6958, 0.7824], ["O", 0.4673, 0.7465, 0.7484], ["Nb", 0.3898, 0.4322, 0.8217], ["O", 0.1593, 0.3245, 0.6415], ["O", 0.2046, 0.2025, 0.9159], ["O", 0.3204, 0.1721, 0.965], ["O", 0.1764, 0.3178, 0.9647], ["O", 0.661, 0.3338, 0.6419], ["Nb", 0.37, 0.9701, 0.7042], ["O", 0.3159, 0.675, 0.6387], ["N", 0.194, 0.4309, 0.8049], ["N", 0.5384, 0.1834, 0.6969], ["O", 0.4914, 0.3286, 0.8246], ["Nb", 0.6426, 0.4535, 0.9365], ["O", 0.2564, 0.3202, 0.8543], ["O", 0.1308, 0.903, 0.7826], ["O", 0.8271, 0.6591, 0.9654], ["O", 0.2199, 0.8044, 0.8481], ["O", 0.5242, 0.8686, 0.8532], ["Nb", 0.0222, 0.4552, 0.7277], ["O", 0.0815, 0.5635, 0.6929], ["Nb", 0.4717, 0.4037, 0.7402], ["O", 0.8207, 0.016, 0.8562], ["O", 0.6343, 0.9323, 0.7951], ["Nb", 0.1574, 0.2968, 0.7705], ["Nb", 0.4964, 0.2911, 0.6658], ["O", 0.8491, 0.1993, 0.9624], ["Nb", 0.4782, 0.7878, 0.6635], ["N", 0.5145, 0.5109, 0.9612], ["Nb", 0.8567, 0.2164, 0.9206], ["Nb", 0.8412, 0.0876, 0.7684], ["Nb", 0.5897, 0.196, 0.8887], ["Nb", 0.211, 0.9123, 0.8757], ["O", 0.8626, 0.6758, 0.6435], ["N", 0.6082, 0.163, 0.845], ["O", 0.4945, 0.4584, 0.6432], ["Si", 0.1814, 0.1768, 0.9512], ["O", 0.6612, 0.1026, 0.7476], ["O", 0.0002, 0.5292, 0.6414], ["O", 0.1403, 0.8249, 0.9647], ["O", 0.0175, 0.1117, 0.7861], ["O", 0.9035, 0.7082, 0.7022], ["Nb", 0.8789, 0.9083, 0.8908], ["Nb", 0.0213, 0.6872, 0.6683], ["O", 0.0387, 0.9226, 0.8676], ["O", 0.865, 0.175, 0.6425], ["Nb", 0.4689, 0.8815, 0.7681], ["O", 0.6377, 0.8131, 0.9627], ["N", 0.6495, 0.0848, 0.9161], ["Si", 0.6514, 0.2319, 0.7285], ["N", 0.5395, 0.3263, 0.9064], ["N", 0.3558, 0.9681, 0.7472], ["O", 0.6505, 0.8235, 0.6428], ["O", 0.3971, 0.0764, 0.7998], ["Nb", 0.4709, 0.6522, 0.9421], ["O", 0.0182, 0.5836, 0.8171], ["Nb", 0.2317, 0.368, 0.8926], ["O", 0.9349, 0.8339, 0.9204], ["O", 0.8287, 0.1794, 0.8056], ["N", 0.9748, 0.2683, 0.7515], ["Nb", 0.261, 0.4057, 0.6917]]}, "definitions": "The barrier for holes is the channel's valence edge less the insulator's, and that for electrons is the insulator's conduction edge less the channel's. By our own rule, the glass's valence edge passes over one filled level for every 20 anions, which in oxides usually puts it 0.2 to 0.7 eV under the highest, and with nitrogen can put it further. Its conduction edge passes over up to as many empty levels that are spread over fewer than ten atoms.", "run_times": ["r²SCAN and HSE06 on the channel's crystal (8 atoms): 8 s on 16 vCPUs (Intel Xeon).", "melt, quench and vibrations of the glass with PET-MAD, 6 runs (108 atoms): 2,073 to 2,268 s each on 4 vCPUs (AMD EPYC).", "r²SCAN relaxation of the glass in the DFT code, 6 runs (108 atoms): 486 to 886 s each on 16 vCPUs (AMD EPYC, Intel Xeon).", "levels of the glass in the DFT code, once with HSE06 and twice with dielectric-dependent PBE0, 6 runs (108 atoms): 306 to 888 s each on 16 vCPUs (AMD EPYC, Intel Xeon).", "melt and quench of the insulator on the channel with PET-MAD, 10 runs (274 atoms): 1,132 to 3,051 s each on 16 vCPUs (AMD EPYC).", "r²SCAN relaxation of the stack in the DFT code, 10 runs (370 atoms): 213 to 653 s each on 16 vCPUs (AMD EPYC, Intel Xeon)."]}